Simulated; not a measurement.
{"formula": "MgMnP4O12", "space_group": "C2/c", "property": "altermagnetism and spin splitting", "method": {"name": "r²SCAN+U (U = 1.7 eV on Mn)", "program": "dft", "known_error": "Its classing of a given order agreed with a second analysis for all 137 antiferromagnets in our tests, and r²SCAN overstated the largest splitting by 40% in the one metal that we set against photoemission (Yang et al., arXiv:2405.12575)."}, "notes": ["These values belong to the calculated collinear order, which may well not be the real one, and another order would have others.", "A mean splitting is over a k-mesh with points where symmetry allows no splitting, which in our tests made it typically 5% too low, and can hide most of a small one.", "The remaining notes are on the crystal's structure and ground state.", "In our tests on oxides of divalent Mn or Ni, the gap in r²SCAN with a U was mostly too narrow, by up to 1.8 eV.", "r²SCAN+U can choose the wrong magnetic order, or give one to a crystal that really has none."], "values": {"is_altermagnet": true, "largest_spin_moment_within_a_sphere_μB": 4.22, "wave_type": "d", "mean_splitting_in_the_top_1_eV_of_filled_states_eV": 0.003, "mean_splitting_in_the_bottom_1_eV_of_empty_states_eV": 0.01, "largest_splitting_in_those_filled_states_eV": 0.014, "is_clearly_below_other_sorts_of_order": false, "best_other_order_less_best_altermagnet_meV_per_magnetic_atom": null}, "structure": {"cell": {"a": 11.94, "b": 8.323, "c": 10.236, "beta": 119.55}, "sites": [["Mg", "4e", 0, 0.546, 0.25], ["Mn", "4c", 0.25, 0.25, 0], ["P", "8f", 0.0098, 0.2404, 0.4796], ["P", "8f", 0.1966, 0.0107, 0.6925], ["O", "8f", 0.0281, 0.378, 0.4025], ["O", "8f", 0.0416, 0.2669, 0.9139], ["O", "8f", 0.0785, 0.1095, 0.1434], ["O", "8f", 0.1433, 0.1463, 0.5652], ["O", "8f", 0.1987, 0.4273, 0.8228], ["O", "8f", 0.2285, 0.077, 0.84]], "relaxed_in": "r²SCAN+U (U = 1.7 eV on Mn)", "starting_structure": "a calculated one from the Materials Project"}, "ground_state": {"method": "r²SCAN+U", "program": "dft", "energy_above_hull_meV_per_atom": 5, "magnetic_order": "antiferromagnetic"}, "notes_on_the_results": {"notes": ["In the calculated order, spins are opposed in all of the Mn–Mn pairs at 5.63 Å and in all at 6.60 Å. The real crystal's pattern can be another.", "It is an altermagnet, of d-wave type. No translation or inversion takes one spin's atoms to the other's, but a twofold rotation does. So the two spins' bands are split, with a sign that changes across two surfaces through Γ. Of the orders that were searched, the best that isn't an altermagnet came out no higher than it. That compares the best order of each sort on the structure and k-points of the search's rougher runs, and so leaves out what each gains by relaxing. An order that alternates from cell to cell is no altermagnet. For each of the 5 distinct ways to double the cell, the one that is most like this order was also run, with no atom moved from this order's own relaxed structure. The lowest of those, which alternates across the (001) planes, lies 0.8 meV per Mn higher.", "The splittings leave out spin–orbit coupling, and are between each band and the same band of the other spin at its k-point. The largest splitting found in the top 1 eV of the filled states is 0.014 eV, between −0.03 and −0.02 eV from the valence top, at the zone-boundary point k = (0.5, 0.5, −0.5). Bands are paired in order of energy, which understates a splitting where they cross. Here k is in the reciprocal axes of the conventional cell."]}, "run_times": {"this_property": ["r²SCAN+U single point, 6 runs (spin-polarised): from 29 s (36 atoms, 4×4×4 k-mesh) to 77 s (72 atoms, 32 k-points) on 16 vCPUs (AMD EPYC), summing to 4.9 min."]}}